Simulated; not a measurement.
{"series": "water at one passivated site (at H126, a dangling bond on Si, backed by three Si) in a stack of Al₂O₃ on Si(001), by the passivant", "what_changes": "the passivant", "about": "These values are gathered from the members' own records, and the series may have further members that aren't given here. A pair of members is compared in the methods that have both. The methods disagree on it if two put it in opposite orders, each by more than any stated margin, and it's otherwise too close to tell if one is within that margin. Signs are counted likewise. A percentage is null where the mean size is within the margin. Agreement between methods doesn't show that they're right.", "quantities": [{"quantity": "the barrier from the start, in eV", "methods_and_checks": [{"for": ["F"], "about": "Plane-wave PAW DFT, with waves that fade out about a cutoff of 510 eV and end at 561, the one k-point (¼, ¼, ¼) and 0.01 eV of Gaussian smearing. A learned potential proposed each route, and r²SCAN and HSE06 each relaxed its ends and its elastic band, unless a member's note says otherwise. The other hybrids are single points on HSE06's path, and the other functionals on r²SCAN's. Each member has its own lowest route, so the partner atoms can differ, as well as what the series changes. A route has a start and an end. Each is this route's own local minimum, with the reactants or the products side by side, and their lowest form can lie well under it. A site alone was relaxed once from the clean stack's structure, with no search for lower forms. Against 10 measured activation energies of H₂'s reaction with dangling bonds and of the H's loss, with zero-point terms, HSE06 was 0.35 eV off on average (16% of their size). That missed our marks, but beat predicting no change between like cases. The others' mean misses were: HISS 0.36 eV (17%), r²SCAN 0.39 eV (18%). At the Si and Ge of a channel, its barriers counted from H₂ in the gas were on average 0.33 eV too low (21%), and its energies to free an H atom 0.48 eV too high (18%). Some of the measured barriers count from H₂ dissolved in the oxide, which could move that first error by 0.1 eV (6%) either way. Those are all in Si, SiGe, SiC or SiO₂, and no other material's, passivant's or step's energy was checked. On Al₂O₃ on Si(001): The disorder of so small a cell leaves a built-in field of about 0.7 V/nm in the film, in HSE06, which shifts its levels with depth."}, {"for": ["H"], "about": "Plane-wave PAW DFT, with waves that fade out about a cutoff of 510 eV and end at 561, the one k-point (¼, ¼, ¼) and 0.01 eV of Gaussian smearing. A learned potential proposed each route, and r²SCAN and HSE06 each relaxed its ends and its elastic band, unless a member's note says otherwise. The other hybrids are single points on HSE06's path, and the other functionals on r²SCAN's. Each member has its own lowest route, so the partner atoms can differ, as well as what the series changes. A route has a start and an end. Each is this route's own local minimum, with the reactants or the products side by side, and their lowest form can lie well under it. Against 10 measured activation energies of H₂'s reaction with dangling bonds and of the H's loss, with zero-point terms, HSE06 was 0.35 eV off on average (16% of their size). That missed our marks, but beat predicting no change between like cases. The others' mean misses were: HISS 0.36 eV (17%), r²SCAN 0.39 eV (18%). At the Si and Ge of a channel, its barriers counted from H₂ in the gas were on average 0.33 eV too low (21%), and its energies to free an H atom 0.48 eV too high (18%). Some of the measured barriers count from H₂ dissolved in the oxide, which could move that first error by 0.1 eV (6%) either way. Those are all in Si, SiGe, SiC or SiO₂, and no other material's, passivant's or step's energy was checked. On Al₂O₃ on Si(001): The disorder of so small a cell leaves a built-in field of about 0.7 V/nm in the film, in HSE06, which shifts its levels with depth."}], "members": [{"member": "F", "note": "In HSE06 the program warned that an end may lie above its minimum, which would make the barrier from it too low. In HSE06 the path passes a well of at least 0.21 eV, so it is more than one step, and only one of its tops was climbed. In HSE06 the path dips at least 0.21 eV under its end on that side of the top, so the barrier from that dip is higher. The two paths differ in whether O227–Al253 and Al136–O195 change, so some of the functionals' spread may come from that.", "HSE06": 1.42, "HISS": 1.55, "r²SCAN": 1.36, "r²SCAN+rVV10": 1.34, "RPBE": 1.11}, {"member": "H", "note": "In r²SCAN another route's start, with the reactants placed otherwise, lies 0.15 eV under this one's, so the barrier from there is that much higher. The two paths differ in whether O195–Al226 and Al136–O195 change, so some of the functionals' spread may come from that.", "HSE06": 1.86, "HISS": 2.07, "r²SCAN": 1.75, "r²SCAN+rVV10": 1.73, "RPBE": 1.49}], "agreement": {"margin": 0.05, "all methods": {"on_each_member's_sign": {"agree": 2, "disagree": 0}, "on_each_pair's_order": {"agree": 1, "disagree": 0}}, "HISS against HSE06": {"on_each_member's_sign": {"agree": 2, "disagree": 0}, "on_each_pair's_order": {"agree": 1, "disagree": 0}, "mean_difference": 0.17, "mean_absolute_difference_as_percent_of_the_mean_size": 10.4, "mean_absolute_difference_in_changes_between_members_as_percent_of_their_mean_size": 18.2}, "r²SCAN against HSE06": {"on_each_member's_sign": {"agree": 2, "disagree": 0}, "on_each_pair's_order": {"agree": 1, "disagree": 0}, "mean_difference": -0.085, "mean_absolute_difference_as_percent_of_the_mean_size": 5.2, "mean_absolute_difference_in_changes_between_members_as_percent_of_their_mean_size": 11.4}, "r²SCAN+rVV10 against HSE06": {"on_each_member's_sign": {"agree": 2, "disagree": 0}, "on_each_pair's_order": {"agree": 1, "disagree": 0}, "mean_difference": -0.105, "mean_absolute_difference_as_percent_of_the_mean_size": 6.4, "mean_absolute_difference_in_changes_between_members_as_percent_of_their_mean_size": 11.4}, "RPBE against HSE06": {"on_each_member's_sign": {"agree": 2, "disagree": 0}, "on_each_pair's_order": {"agree": 1, "disagree": 0}, "mean_difference": -0.34, "mean_absolute_difference_as_percent_of_the_mean_size": 20.7, "mean_absolute_difference_in_changes_between_members_as_percent_of_their_mean_size": 13.6}}}, {"quantity": "the reverse barrier, in eV", "methods_and_checks": [{"for": ["F"], "about": "Plane-wave PAW DFT, with waves that fade out about a cutoff of 510 eV and end at 561, the one k-point (¼, ¼, ¼) and 0.01 eV of Gaussian smearing. A learned potential proposed each route, and r²SCAN and HSE06 each relaxed its ends and its elastic band, unless a member's note says otherwise. The other hybrids are single points on HSE06's path, and the other functionals on r²SCAN's. Each member has its own lowest route, so the partner atoms can differ, as well as what the series changes. A route has a start and an end. Each is this route's own local minimum, with the reactants or the products side by side, and their lowest form can lie well under it. A site alone was relaxed once from the clean stack's structure, with no search for lower forms. Against 10 measured activation energies of H₂'s reaction with dangling bonds and of the H's loss, with zero-point terms, HSE06 was 0.35 eV off on average (16% of their size). That missed our marks, but beat predicting no change between like cases. The others' mean misses were: HISS 0.36 eV (17%), r²SCAN 0.39 eV (18%). At the Si and Ge of a channel, its barriers counted from H₂ in the gas were on average 0.33 eV too low (21%), and its energies to free an H atom 0.48 eV too high (18%). Some of the measured barriers count from H₂ dissolved in the oxide, which could move that first error by 0.1 eV (6%) either way. Those are all in Si, SiGe, SiC or SiO₂, and no other material's, passivant's or step's energy was checked. On Al₂O₃ on Si(001): The disorder of so small a cell leaves a built-in field of about 0.7 V/nm in the film, in HSE06, which shifts its levels with depth."}, {"for": ["H"], "about": "Plane-wave PAW DFT, with waves that fade out about a cutoff of 510 eV and end at 561, the one k-point (¼, ¼, ¼) and 0.01 eV of Gaussian smearing. A learned potential proposed each route, and r²SCAN and HSE06 each relaxed its ends and its elastic band, unless a member's note says otherwise. The other hybrids are single points on HSE06's path, and the other functionals on r²SCAN's. Each member has its own lowest route, so the partner atoms can differ, as well as what the series changes. A route has a start and an end. Each is this route's own local minimum, with the reactants or the products side by side, and their lowest form can lie well under it. Against 10 measured activation energies of H₂'s reaction with dangling bonds and of the H's loss, with zero-point terms, HSE06 was 0.35 eV off on average (16% of their size). That missed our marks, but beat predicting no change between like cases. The others' mean misses were: HISS 0.36 eV (17%), r²SCAN 0.39 eV (18%). At the Si and Ge of a channel, its barriers counted from H₂ in the gas were on average 0.33 eV too low (21%), and its energies to free an H atom 0.48 eV too high (18%). Some of the measured barriers count from H₂ dissolved in the oxide, which could move that first error by 0.1 eV (6%) either way. Those are all in Si, SiGe, SiC or SiO₂, and no other material's, passivant's or step's energy was checked. On Al₂O₃ on Si(001): The disorder of so small a cell leaves a built-in field of about 0.7 V/nm in the film, in HSE06, which shifts its levels with depth."}], "members": [{"member": "F", "note": "In HSE06 the program warned that an end may lie above its minimum, which would make the barrier from it too low. In HSE06 the path passes a well of at least 0.21 eV, so it is more than one step, and only one of its tops was climbed. In HSE06 the path dips at least 0.21 eV under its end on that side of the top, so the barrier from that dip is higher. The two paths differ in whether O227–Al253 and Al136–O195 change, so some of the functionals' spread may come from that.", "HSE06": 0.99, "HISS": 1.08, "r²SCAN": 1.0, "r²SCAN+rVV10": 1.01, "RPBE": 0.84}, {"member": "H", "note": "In r²SCAN another route's start, with the reactants placed otherwise, lies 0.15 eV under this one's, so the barrier from there is that much higher. The two paths differ in whether O195–Al226 and Al136–O195 change, so some of the functionals' spread may come from that.", "HSE06": 2.14, "HISS": 2.33, "r²SCAN": 2.15, "r²SCAN+rVV10": 2.14, "RPBE": 2.0}], "agreement": {"margin": 0.05, "all methods": {"on_each_member's_sign": {"agree": 2, "disagree": 0}, "on_each_pair's_order": {"agree": 1, "disagree": 0}}, "HISS against HSE06": {"on_each_member's_sign": {"agree": 2, "disagree": 0}, "on_each_pair's_order": {"agree": 1, "disagree": 0}, "mean_difference": 0.14, "mean_absolute_difference_as_percent_of_the_mean_size": 8.9, "mean_absolute_difference_in_changes_between_members_as_percent_of_their_mean_size": 8.7}, "r²SCAN against HSE06": {"on_each_member's_sign": {"agree": 2, "disagree": 0}, "on_each_pair's_order": {"agree": 1, "disagree": 0}, "mean_difference": 0.01, "mean_absolute_difference_as_percent_of_the_mean_size": 0.6, "mean_absolute_difference_in_changes_between_members_as_percent_of_their_mean_size": 0.0}, "r²SCAN+rVV10 against HSE06": {"on_each_member's_sign": {"agree": 2, "disagree": 0}, "on_each_pair's_order": {"agree": 1, "disagree": 0}, "mean_difference": 0.01, "mean_absolute_difference_as_percent_of_the_mean_size": 0.6, "mean_absolute_difference_in_changes_between_members_as_percent_of_their_mean_size": 1.7}, "RPBE against HSE06": {"on_each_member's_sign": {"agree": 2, "disagree": 0}, "on_each_pair's_order": {"agree": 1, "disagree": 0}, "mean_difference": -0.145, "mean_absolute_difference_as_percent_of_the_mean_size": 9.3, "mean_absolute_difference_in_changes_between_members_as_percent_of_their_mean_size": 0.9}}}, {"quantity": "the reaction energy, in eV", "methods_and_checks": [{"for": ["F"], "about": "Plane-wave PAW DFT, with waves that fade out about a cutoff of 510 eV and end at 561, the one k-point (¼, ¼, ¼) and 0.01 eV of Gaussian smearing. A learned potential proposed each route, and r²SCAN and HSE06 each relaxed its ends and its elastic band, unless a member's note says otherwise. The other hybrids are single points on HSE06's path, and the other functionals on r²SCAN's. Each member has its own lowest route, so the partner atoms can differ, as well as what the series changes. A route has a start and an end. Each is this route's own local minimum, with the reactants or the products side by side, and their lowest form can lie well under it. A site alone was relaxed once from the clean stack's structure, with no search for lower forms. Against 10 measured activation energies of H₂'s reaction with dangling bonds and of the H's loss, with zero-point terms, HSE06 was 0.35 eV off on average (16% of their size). That missed our marks, but beat predicting no change between like cases. The others' mean misses were: HISS 0.36 eV (17%), r²SCAN 0.39 eV (18%). At the Si and Ge of a channel, its barriers counted from H₂ in the gas were on average 0.33 eV too low (21%), and its energies to free an H atom 0.48 eV too high (18%). Some of the measured barriers count from H₂ dissolved in the oxide, which could move that first error by 0.1 eV (6%) either way. Those are all in Si, SiGe, SiC or SiO₂, and no other material's, passivant's or step's energy was checked. On Al₂O₃ on Si(001): The disorder of so small a cell leaves a built-in field of about 0.7 V/nm in the film, in HSE06, which shifts its levels with depth."}, {"for": ["H"], "about": "Plane-wave PAW DFT, with waves that fade out about a cutoff of 510 eV and end at 561, the one k-point (¼, ¼, ¼) and 0.01 eV of Gaussian smearing. A learned potential proposed each route, and r²SCAN and HSE06 each relaxed its ends and its elastic band, unless a member's note says otherwise. The other hybrids are single points on HSE06's path, and the other functionals on r²SCAN's. Each member has its own lowest route, so the partner atoms can differ, as well as what the series changes. A route has a start and an end. Each is this route's own local minimum, with the reactants or the products side by side, and their lowest form can lie well under it. Against 10 measured activation energies of H₂'s reaction with dangling bonds and of the H's loss, with zero-point terms, HSE06 was 0.35 eV off on average (16% of their size). That missed our marks, but beat predicting no change between like cases. The others' mean misses were: HISS 0.36 eV (17%), r²SCAN 0.39 eV (18%). At the Si and Ge of a channel, its barriers counted from H₂ in the gas were on average 0.33 eV too low (21%), and its energies to free an H atom 0.48 eV too high (18%). Some of the measured barriers count from H₂ dissolved in the oxide, which could move that first error by 0.1 eV (6%) either way. Those are all in Si, SiGe, SiC or SiO₂, and no other material's, passivant's or step's energy was checked. On Al₂O₃ on Si(001): The disorder of so small a cell leaves a built-in field of about 0.7 V/nm in the film, in HSE06, which shifts its levels with depth."}], "members": [{"member": "F", "note": "In HSE06 the program warned that an end may lie above its minimum, which would make the barrier from it too low. In HSE06 the path passes a well of at least 0.21 eV, so it is more than one step, and only one of its tops was climbed. In HSE06 the path dips at least 0.21 eV under its end on that side of the top, so the barrier from that dip is higher. The two paths differ in whether O227–Al253 and Al136–O195 change, so some of the functionals' spread may come from that.", "HSE06": 0.43, "HISS": 0.47, "r²SCAN": 0.36, "r²SCAN+rVV10": 0.32, "RPBE": 0.27}, {"member": "H", "note": "In r²SCAN another route's start, with the reactants placed otherwise, lies 0.15 eV under this one's, so the barrier from there is that much higher. The two paths differ in whether O195–Al226 and Al136–O195 change, so some of the functionals' spread may come from that.", "HSE06": -0.28, "HISS": -0.26, "r²SCAN": -0.4, "r²SCAN+rVV10": -0.41, "RPBE": -0.51}], "agreement": {"margin": 0.05, "all methods": {"on_each_member's_sign": {"agree": 2, "disagree": 0}, "on_each_pair's_order": {"agree": 1, "disagree": 0}}, "HISS against HSE06": {"on_each_member's_sign": {"agree": 2, "disagree": 0}, "on_each_pair's_order": {"agree": 1, "disagree": 0}, "mean_difference": 0.03, "mean_absolute_difference_as_percent_of_the_mean_size": 8.5, "mean_absolute_difference_in_changes_between_members_as_percent_of_their_mean_size": 2.8}, "r²SCAN against HSE06": {"on_each_member's_sign": {"agree": 2, "disagree": 0}, "on_each_pair's_order": {"agree": 1, "disagree": 0}, "mean_difference": -0.095, "mean_absolute_difference_as_percent_of_the_mean_size": 26.8, "mean_absolute_difference_in_changes_between_members_as_percent_of_their_mean_size": 7.0}, "r²SCAN+rVV10 against HSE06": {"on_each_member's_sign": {"agree": 2, "disagree": 0}, "on_each_pair's_order": {"agree": 1, "disagree": 0}, "mean_difference": -0.12, "mean_absolute_difference_as_percent_of_the_mean_size": 33.8, "mean_absolute_difference_in_changes_between_members_as_percent_of_their_mean_size": 2.8}, "RPBE against HSE06": {"on_each_member's_sign": {"agree": 2, "disagree": 0}, "on_each_pair's_order": {"agree": 1, "disagree": 0}, "mean_difference": -0.195, "mean_absolute_difference_as_percent_of_the_mean_size": 54.9, "mean_absolute_difference_in_changes_between_members_as_percent_of_their_mean_size": 9.9}}}, {"quantity": "the top's height over the separated reactants, with the site neutral, any molecule in the gas and any carrier at the band edge of Si, in eV", "methods_and_checks": [{"for": ["F"], "about": "Plane-wave PAW DFT, with waves that fade out about a cutoff of 510 eV and end at 561, the one k-point (¼, ¼, ¼) and 0.01 eV of Gaussian smearing. A learned potential proposed each route, and r²SCAN and HSE06 each relaxed its ends and its elastic band, unless a member's note says otherwise. The other hybrids are single points on HSE06's path, and the other functionals on r²SCAN's. Each member has its own lowest route, so the partner atoms can differ, as well as what the series changes. A route has a start and an end. Each is this route's own local minimum, with the reactants or the products side by side, and their lowest form can lie well under it. A site alone was relaxed once from the clean stack's structure, with no search for lower forms. Against 10 measured activation energies of H₂'s reaction with dangling bonds and of the H's loss, with zero-point terms, HSE06 was 0.35 eV off on average (16% of their size). That missed our marks, but beat predicting no change between like cases. The others' mean misses were: HISS 0.36 eV (17%), r²SCAN 0.39 eV (18%). At the Si and Ge of a channel, its barriers counted from H₂ in the gas were on average 0.33 eV too low (21%), and its energies to free an H atom 0.48 eV too high (18%). Some of the measured barriers count from H₂ dissolved in the oxide, which could move that first error by 0.1 eV (6%) either way. Those are all in Si, SiGe, SiC or SiO₂, and no other material's, passivant's or step's energy was checked. On Al₂O₃ on Si(001): The disorder of so small a cell leaves a built-in field of about 0.7 V/nm in the film, in HSE06, which shifts its levels with depth."}, {"for": ["H"], "about": "Plane-wave PAW DFT, with waves that fade out about a cutoff of 510 eV and end at 561, the one k-point (¼, ¼, ¼) and 0.01 eV of Gaussian smearing. A learned potential proposed each route, and r²SCAN and HSE06 each relaxed its ends and its elastic band, unless a member's note says otherwise. The other hybrids are single points on HSE06's path, and the other functionals on r²SCAN's. Each member has its own lowest route, so the partner atoms can differ, as well as what the series changes. A route has a start and an end. Each is this route's own local minimum, with the reactants or the products side by side, and their lowest form can lie well under it. Against 10 measured activation energies of H₂'s reaction with dangling bonds and of the H's loss, with zero-point terms, HSE06 was 0.35 eV off on average (16% of their size). That missed our marks, but beat predicting no change between like cases. The others' mean misses were: HISS 0.36 eV (17%), r²SCAN 0.39 eV (18%). At the Si and Ge of a channel, its barriers counted from H₂ in the gas were on average 0.33 eV too low (21%), and its energies to free an H atom 0.48 eV too high (18%). Some of the measured barriers count from H₂ dissolved in the oxide, which could move that first error by 0.1 eV (6%) either way. Those are all in Si, SiGe, SiC or SiO₂, and no other material's, passivant's or step's energy was checked. On Al₂O₃ on Si(001): The disorder of so small a cell leaves a built-in field of about 0.7 V/nm in the film, in HSE06, which shifts its levels with depth."}], "members": [{"member": "F", "note": "In HSE06 the program warned that an end may lie above its minimum, which would make the barrier from it too low. In HSE06 the path passes a well of at least 0.21 eV, so it is more than one step, and only one of its tops was climbed. In HSE06 the path dips at least 0.21 eV under its end on that side of the top, so the barrier from that dip is higher. The two paths differ in whether O227–Al253 and Al136–O195 change, so some of the functionals' spread may come from that.", "HSE06": 1.27, "HISS": 1.3, "r²SCAN": 1.0, "r²SCAN+rVV10": 0.76, "RPBE": 1.6}, {"member": "H", "note": "In r²SCAN another route's start, with the reactants placed otherwise, lies 0.15 eV under this one's, so the barrier from there is that much higher. The two paths differ in whether O195–Al226 and Al136–O195 change, so some of the functionals' spread may come from that.", "HSE06": 1.7, "HISS": 1.83, "r²SCAN": 1.38, "r²SCAN+rVV10": 1.16, "RPBE": 1.9}], "agreement": {"margin": 0.05, "all methods": {"on_each_member's_sign": {"agree": 2, "disagree": 0}, "on_each_pair's_order": {"agree": 1, "disagree": 0}}, "HISS against HSE06": {"on_each_member's_sign": {"agree": 2, "disagree": 0}, "on_each_pair's_order": {"agree": 1, "disagree": 0}, "mean_difference": 0.08, "mean_absolute_difference_as_percent_of_the_mean_size": 5.4, "mean_absolute_difference_in_changes_between_members_as_percent_of_their_mean_size": 23.3}, "r²SCAN against HSE06": {"on_each_member's_sign": {"agree": 2, "disagree": 0}, "on_each_pair's_order": {"agree": 1, "disagree": 0}, "mean_difference": -0.295, "mean_absolute_difference_as_percent_of_the_mean_size": 19.9, "mean_absolute_difference_in_changes_between_members_as_percent_of_their_mean_size": 11.6}, "r²SCAN+rVV10 against HSE06": {"on_each_member's_sign": {"agree": 2, "disagree": 0}, "on_each_pair's_order": {"agree": 1, "disagree": 0}, "mean_difference": -0.525, "mean_absolute_difference_as_percent_of_the_mean_size": 35.4, "mean_absolute_difference_in_changes_between_members_as_percent_of_their_mean_size": 7.0}, "RPBE against HSE06": {"on_each_member's_sign": {"agree": 2, "disagree": 0}, "on_each_pair's_order": {"agree": 1, "disagree": 0}, "mean_difference": 0.265, "mean_absolute_difference_as_percent_of_the_mean_size": 17.8, "mean_absolute_difference_in_changes_between_members_as_percent_of_their_mean_size": 30.2}}}]}